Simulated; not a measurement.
{"formula": "LaIrCd", "space_group": "Cmcm", "property": "plasma frequency and Fermi velocity", "method": {"name": "r²SCAN", "program": "The DFT code and BoltzTraP2 26.3.1", "known_error": "In our tests on 28 metals, its plasma frequencies missed the measured ones by 13% in the median and were mostly too high, most of all in the magnets Fe and FeSn, at 1.7 and 2.6 times the measured."}, "notes": ["BoltzTraP2 interpolated the bands from 238 irreducible k-points. The sums over the Fermi surface are at 300 K, without spin–orbit coupling. The plasma frequency is Drude's, unscreened. All electrons are taken to have one mean free path λ, which isn't calculated. Correlations that make electrons heavier are left out."], "caution": "The crystal's structure or ground state is in some doubt; see the notes after the results.", "values": {"plasma_frequency_eV": 3.81, "rms_fermi_velocity_1e5_m_per_s": 5.27, "resistivity_times_mean_free_path_1e-16_ohm_m2": 19.2, "lowest_plasma_frequency_eV": 2.34, "highest_plasma_frequency_eV": 4.88, "resistivity_times_mean_free_path_along_best_axis_1e-16_ohm_m2": 11.9, "resistivity_times_mean_free_path_along_worst_axis_1e-16_ohm_m2": 44.1}, "structure": {"cell": {"a": 4.035, "b": 17.666, "c": 4.056}, "sites": [["La", "4c", 0, 0.095, 0.25], ["Ir", "4c", 0, 0.4491, 0.25], ["Cd", "4c", 0, 0.2907, 0.25]], "relaxed_in": "r²SCAN", "starting_structure": "a calculated one from the Alexandria database"}, "ground_state": {"method": "r²SCAN", "program": "dft", "energy_above_hull_meV_per_atom": 21, "magnetic_order": "none"}, "notes_on_the_results": {"notes": ["The plasma frequency is 4.88 eV along c, 3.77 along a and 2.34 along b, with a root mean square of 3.81. On their own k-mesh, these sums have 0.48 states per eV and atom at the Fermi level.", "The resistivity times λ is 11.9 × 10⁻¹⁶ Ω m² along c, 20.3 along a and 44.1 along b, with a harmonic mean of 19.2.", "The remaining notes are on the crystal's structure and ground state.", "The crystal lies 21 meV per atom above another structure of this formula, one built by analogy with a form of CeIrGa, in space group Pnma."]}, "run_times": {"this_property": ["r²SCAN single point with band energies (6 atoms, 320 k-points, bands at 108 k-points): 28 s on 4 vCPUs (Intel Xeon).", "r²SCAN single point with band energies, 2 runs (6 atoms, 320 k-points): 12 s (bands at 238 k-points) and 13 s (bands at 320 k-points) on 16 vCPUs (Intel Xeon).", "BoltzTraP2, band interpolation and Boltzmann transport, 2 runs (6 atoms, 4 bands): 4 s (108 irreducible k-points) and 5 s (238 irreducible k-points) on 4 vCPUs (AMD EPYC).", "Together these used 9.1 vCPU-minutes."]}}